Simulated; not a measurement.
{"formula": "Zr2BS", "space_group": "P6_3/mmc", "property": "electric field gradients and quadrupole couplings", "method": {"name": "r²SCAN", "program": "dft", "known_error": "In our tests on 74 crystals, 83 quadrupole couplings of various elements lay typically 10% from the measured ones, and within 25% four times in five, though small ones can be far off."}, "notes": ["The gradients are for atoms at rest. Vzz is the tensor's principal value of largest size. A coupling is the size of eQVzz/h, for the isotope's tabulated quadrupole moment Q (Stone, IAEA, INDC(NDS)-0833, 2021)."], "caution": "Some of these results are doubtful; see the notes after them.", "structure": {"cell": {"a": 3.522, "c": 12.32}, "sites": [["Zr", "4f", "1/3", "2/3", 0.6051], ["B", "2a", 0, 0, 0], ["S", "2c", "1/3", "2/3", 0.25]], "relaxed_in": "r²SCAN", "starting_structure": "a calculated one from the Open Quantum Materials Database"}, "values": {"sites": {"Zr": {"Vzz_1e21_V_per_m2": -0.31, "asymmetry": 0.0, "isotope": "91Zr", "quadrupole_coupling_size_MHz": 1.3, "highest_NQR_line_MHz": 0.391}, "B": {"Vzz_1e21_V_per_m2": 0.16, "asymmetry": 0.0, "Vzz_axis": "along c", "isotope": "11B", "quadrupole_coupling_size_MHz": 0.153, "highest_NQR_line_MHz": 0.076}, "S": {"Vzz_1e21_V_per_m2": 1.1, "asymmetry": 0.0, "isotope": "33S", "quadrupole_coupling_size_MHz": 1.85, "highest_NQR_line_MHz": 0.924}}}, "ground_state": {"method": "r²SCAN", "program": "dft", "energy_above_hull_meV_per_atom": 0, "magnetic_order": "none"}, "notes_on_the_results": {"notes": ["By Löwdin's projections, B's p orbital along the axis of Vzz holds 0.96 electrons, and the two across it 0.93 each on average. These counts move charge from anions to cations, so they compare only between sites with like neighbours, and to about 0.03 electron. In our tests an imbalance of under 0.2 electron followed the gradient poorly.", "At Zr and S, a coarser mesh of k-points may change the gradient by up to a quarter, or by 0.04 × 10²¹ V/m² where it is small."]}, "run_times": {"this_property": ["r²SCAN single point with electric field gradients (8 atoms, 3,703 k-points): 8 s on 16 vCPUs (AMD EPYC).", "r²SCAN single point with electric field gradients (8 atoms, 1,944 k-points): 14 s on 4 vCPUs (AMD EPYC).", "r²SCAN single point (8 atoms, 784 k-points): 12 s on 4 vCPUs (AMD EPYC).", "Together these used 3.9 vCPU-minutes."]}}